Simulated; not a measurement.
{"formula": "Ba2ScZn3Sn4", "space_group": "P-4m2", "property": "relaxed structure and formation energy", "method": {"name": "r²SCAN", "program": "dft", "known_error": "On alloys and other crystals with few anions or none in our tests, it missed measured formation enthalpies by 0.05 eV per atom and volumes by 1.5% on average. Its competing phases and elements may have used any of our builds. Put on one zero, their energies agreed within 0.13 meV per atom in nine of ten, but about one magnetic run in fifty ended in another state."}, "notes": ["A learned potential took the relaxation's first steps, and DFT finished it. No distortion of lower symmetry was looked for, except any that an order of spins or orbitals brings, so the crystal may be unstable against one.", "The values with spin–orbit coupling rest on a further run, with no atom moved. All the others leave it out.", "The hull is built from a list of measured and predicted phases of these elements, in the same method. Most of those were relaxed by a learned potential and then loosely by DFT, which in a few left the potential's cell as it was.", "In our tests the cohesive energies of 22 transition metals missed by 0.4 eV per atom on average, and a compound carries its elements' errors in proportion.", "The states at the Fermi level are averaged over about 0.1 eV.", "A label such as Zn1 counts that element's sites, in the structure's order.", "Our list of phases has no other structure of this formula, so none was compared.", "r²SCAN puts grey tin, the reference for Sn, about 0.1 eV per atom too far below white tin, the metal (against the real difference in Mehl et al., arXiv:2010.07168). So a metal's formation energy can be about 0.1 eV too high for each Sn atom, as our fit to measured intermetallics also finds, with a wide scatter. That changes its energy above the hull only where elemental Sn is a competing phase."], "structure": {"cell": {"a": 4.811, "c": 11.621}, "sites": [["Ba", "2g", 0, 0.5, 0.2633], ["Sc", "1a", 0, 0, 0], ["Zn", "1b", 0.5, 0.5, 0], ["Zn", "2g", 0, 0.5, 0.6249], ["Sn", "1c", 0.5, 0.5, 0.5], ["Sn", "1d", 0, 0, 0.5], ["Sn", "2g", 0, 0.5, 0.8615]], "relaxed_in": "r²SCAN", "before_relaxation": {"source": "a calculated one from the Alexandria database", "space_group": "P-4m2", "cell": {"a": 4.802, "c": 11.889}, "sites": [["Ba", "2g", 0, 0.5, 0.2597], ["Sc", "1a", 0, 0, 0], ["Zn", "1b", 0.5, 0.5, 0], ["Zn", "2g", 0, 0.5, 0.6297], ["Sn", "1c", 0.5, 0.5, 0.5], ["Sn", "1d", 0, 0, 0.5], ["Sn", "2g", 0, 0.5, 0.8622]]}}, "values": {"formation_energy_eV_per_atom": -0.53, "energy_above_hull_meV_per_atom": 37, "cohesive_energy_eV_per_atom": 3.09, "band_gap_eV": 0.0, "states_at_fermi_level_per_eV_per_atom": 0.31, "unenhanced_sommerfeld_coefficient_mJ_per_K2_per_mol_of_atoms": 0.72, "density_g_per_cm3": 6.12, "volume_Å3_per_atom": 26.89, "magnetic_order": "none", "formation_energy_with_spin_orbit_eV_per_atom": -0.531, "band_gap_with_spin_orbit_eV": 0.0, "states_at_fermi_level_with_spin_orbit_per_eV_per_atom": 0.31, "dimensions_of_bonding": 3, "is_polar": false, "nearest_neighbours_Å": {"Zn–Sn": 2.75, "Sc–Sn": 2.89, "Ba–Zn": 3.64}, "neighbours": {"Ba": "6 Zn (4 at 3.64 and 2 at 3.89 Å), 8 Sn (4 at 3.65 and 4 at 3.70 Å) and 2 Sc at 3.89 Å", "Sc": "4 Sn at 2.89 Å, 4 Zn at 3.40 Å and 4 Ba at 3.89 Å", "Zn1": "4 Sn at 2.89 Å, 4 Sc at 3.40 Å and 4 Ba at 3.89 Å", "Zn2": "5 Sn (1 at 2.75 and 4 at 2.81 Å) and 4 Ba at 3.64 Å", "Sn1 and Sn2": "4 Zn at 2.81 Å, 4 Sn at 3.40 Å and 4 Ba at 3.65 Å [distorted cuboctahedron]", "Sn3": "3 Zn (1 at 2.75 and 2 at 2.89 Å), 2 Sc at 2.89 Å and 4 Ba at 3.70 Å"}, "lowest_mixture_of_other_formulas": [{"formula": "Ba3Zn2Sn4", "space_group": "C2/m", "share_of_atoms": 0.45, "formation_energy_eV_per_atom": -0.663, "structure_is_from": "OQMD"}, {"formula": "ScZnSn", "space_group": "P6_3/mmc", "share_of_atoms": 0.3, "formation_energy_eV_per_atom": -0.508, "structure_is_by_analogy": true}, {"formula": "BaZn2Sn2", "space_group": "P4/nmm", "share_of_atoms": 0.25, "formation_energy_eV_per_atom": -0.467, "structure_is_from": "the Materials Project"}], "energy_above_that_mixture_meV_per_atom": 37}, "notes_on_the_results": {"notes": ["The formation energy is relative to bcc Ba, hcp Sc (ferromagnetic in r²SCAN, unlike the real metal; the moments lower that metal by about 40 meV per Sc atom), hcp Zn and grey Sn.", "No lower state came from starting with parallel or opposed spins. The first, coarse run had moments, which died in the relaxation."]}, "run_times": {"relaxation_and_ground_state": ["The learned potential PET-MAD, first guess at the structure, which DFT may not use (10 atoms): 15 s on 4 vCPUs (AMD EPYC).", "r²SCAN single point, 8 runs (10 atoms): from 12 s (150 k-points, light settings) to 40 s (150 k-points, spin-polarised, light settings) on 4 vCPUs (AMD EPYC), summing to 3.2 min.", "r²SCAN single point, 3 runs (20 atoms, spin-polarised, light settings): from 13 s (75 k-points) to 17 s (64 k-points) on 16 vCPUs (AMD EPYC), summing to 45 s.", "r²SCAN relaxation, 2 runs (10 atoms, 144 k-points, spin-polarised, 5 steps): 17 s each on 16 vCPUs (AMD EPYC).", "r²SCAN single point with band energies (10 atoms, 192 k-points, bands at 104 k-points): 14 s on 16 vCPUs (AMD EPYC).", "r²SCAN single point with density of states (10 atoms, 72 k-points, 576-point k-mesh for the density of states): 29 s on 4 vCPUs (AMD EPYC).", "r²SCAN+SOC single point with density of states (10 atoms, 72 k-points, 576-point k-mesh for the density of states): 28 s on 16 vCPUs (AMD EPYC).", "Together these used 48 vCPU-minutes."]}}